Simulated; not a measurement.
{"formula": "VNiPt", "space_group": "Pmmm", "property": "magnetic moments under pressure", "method": {"name": "r²SCAN, from cells of slightly less and more volume with the shape and atoms relaxed, at 0 K", "program": "dft", "known_error": "In our tests of r²SCAN on three strongly magnetic metals, the net moment's fall with pressure was within 12% of the measured one in two of them, but three times too small in YFe₂, and in 29 crystals whose d ln m/d ln V was 1 or more, another meta-GGA found no magnetic order in half, and typically differed by a factor of two in the rest."}, "notes": ["The values leave out spin–orbit coupling."], "caution": "The crystal's structure or ground state is in some doubt; see the notes after the results.", "structure": {"cell": {"a": 2.676, "b": 3.591, "c": 8.024}, "sites": [["V", "1a", 0, 0, 0], ["V", "1h", 0.5, 0.5, 0.5], ["Ni", "2q", 0, 0, 0.3479], ["Pt", "2t", 0.5, 0.5, 0.1749]], "relaxed_in": "r²SCAN", "starting_structure": "a calculated one from the Open Quantum Materials Database"}, "values": {"log_moment_slope_with_log_volume": 19.9, "hydrostatic_bulk_modulus_GPa": 245}, "ground_state": {"method": "r²SCAN", "program": "dft", "energy_above_hull_meV_per_atom": 39, "magnetic_order": "ferromagnetic", "kind_of_order_is_decided_in_this_method": false}, "notes_on_the_results": {"notes": ["With 2% less and more volume (steps of 0.02 in ln V), and the shape and atoms relaxed, in the same magnetic order, the pressure changes by +5.16 and −4.63 GPa, which is a bulk modulus of 245 GPa. Each 1% of volume changes a by 0.37%, b by 0.31% and c by 0.32%.", "The integral of the spin density's size, which is 0.11 μB per atom, changes by −37.19% when squeezed and by +42.57% when stretched, so d ln m/d ln V is 19.94. The net moment changes by −0.069 and +0.047 μB per formula unit.", "The remaining notes are on the crystal's structure and ground state.", "Another structure of this formula, one from OQMD in space group Imm2, lies 11 meV per atom below the crystal.", "The magnetic order is undecided, since the lowest states are too close to rank with confidence. DFT often gives a metal weak moments that the real one lacks, so this one's may not be real."]}, "run_times": {"this_property": ["r²SCAN relaxation in a fixed cell, 10 runs (6 atoms, 1,120 k-points, spin-polarised): from 16 s (1 step) to 57 s (4 steps) on 16 vCPUs (Intel Xeon), summing to 5.5 min."]}}